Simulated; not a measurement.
{"fragment": "BH3", "formula": "BH3", "covered_by": "Me-amd*, 4 in the cell, or 2.4 a nm²", "abbreviations": {"Me-amd": "N,N'-dimethylacetamidinate, C4H9N2"}, "face": "Ru(10-15)", "about": "Part of a network of reactions for the thermal atomic layer deposition of Ru on itself. The slab was cut from the crystal at rev-vdW-DF2's lattice (a = 2.711, c = 4.276 Å), and is 7.2 Å thick, with its lowest 50% of atoms held. It has narrow (0001) terraces, between steps of both close-packed sorts. In rev-vdW-DF2's tests of this slab with Cl, CO and an adatom, a finer k-mesh than the energies' moved an energy of adsorption by up to 0.01 eV (0.6%), a wider cell (where the site was the same) by 0.01 eV (0.6%), and more held layers by 0.13 eV (7.0%), where the percentages are of those energies' mean size.", "method": "Plane-wave PAW DFT in our DFT code. rev-vdW-DF2 made the structures and vibrations, from starts that learned potentials proposed, and r²SCAN+rVV10, optB88-vdW and RPBE are single points on those structures. optB88-vdW is close kin to rev-vdW-DF2, so their agreement shows little. RPBE has no dispersion, so it binds large fragments too weakly, to the slab and to each other. A star marks what is adsorbed. Energies are electronic, with no zero-point energy unless they say so. PET-MAD ran with D3 dispersion. The slab is Ru100, with its lowest 50 atoms held, in a cell of 1.69 nm² by 25 Å, with a dipole correction. Its k-mesh is 2×2 shifted for structures and 2×2 shifted for energies, which are extrapolated from a Gaussian smearing of 0.2 eV. Each energy had a search for lower electronic states. rev-vdW-DF2's also tested for a magnet, and the other methods have spin only where it found one. In a bond or a structure the slab's atoms are marked (s) and the layer's (l), and z is from the slab's highest atom under the layer alone. Atoms count as bonded within 1.22 times the sum of their covalent radii plus 0.1 Å, and hollows of different stacking aren't told apart. Wavenumbers are with the slab held still, so by the reduced mass the stretch of a bond to one of its atoms is too low, by up to about half where that atom is much the lighter. The layer is held still too, so the stretch of a heavy atom's bond to one of its light atoms can be several times too low. The layer's copies are spectators, and whatever the equation names is added to them. Every structure has that same count, which stay whole on the slab but are arranged anew, and its energy is taken against the layer alone, as its own search arranged it, which needn't be the lowest way. What is added can squeeze the spectators into the rest of a small cell, which can cost more than on a wide face at this coverage. Only a metal atom that is added, bare or in a complex, may bond to spectators, and not if one of its ligands is their like. Any other bond to one counts as another species, and so as another step. Whether such a layer would form, or last at a process's temperature, isn't tested here.", "the_layer_alone_in_rev-vdW-DF2": {"copies_by_their_bonds": {"N to 1 Ru (×2)": 4}}, "known_errors": ["Against 9 binding energies of H, O and small molecules on Ru, Rh and Ir, derived from measurements, the mean absolute error was 0.33 eV (29% of the mean size) in rev-vdW-DF2, 0.49 (43%) in r²SCAN+rVV10, 0.33 (29%) in optB88-vdW and 0.29 (25%) in RPBE. In rev-vdW-DF2, all of them were too strong. RPBE's error is mostly that of NH₃ and two alkanes, which it binds too weakly or not at all. In rev-vdW-DF2, 7 differences between them of over 0.2 eV (0.61 on average) were 25% off, and 100% had the right sign. So rev-vdW-DF2 missed our pass mark (0.2 eV and 25%, with differences under 50% off and 85% right in sign). Trends between faces are barely tested. No measured case had a halogen, a precursor or a large ligand, or was on Mo or a compound.", "That check is of clean faces. Among spectators only two values were checked, water's binding among O on Ru and CO's barrier to burning among O on Rh (with 0.44 of a layer, against the measured 0.5), and the mean absolute error was 0.18 eV (20% of the mean size) in rev-vdW-DF2, 0.33 (37%) in r²SCAN+rVV10, 0.18 (21%) in optB88-vdW and 0.27 (30%) in RPBE. These are too few for a pass.", "A lower arrangement may exist. A fragment that is no step's reactant has seldom had such a start.", "Of 161 random states and tops on covered faces, a search twice as long from another seed found one lower by over 0.1 eV for 29 (18%), by 1.12 eV at most, and only a higher one for 25. It found one for 1 of the 2 that had none.", "In 14 random cases with no spin in the narrower cells, VASP's r²SCAN+rVV10 gave the saddles' heights over their two ends within 0.008 eV of this program's on average (1.0% of their mean size), and 0.04 eV at worst."], "search": "The learned potential PET-MAD relaxed 66 starts, and then 32 changes to the lowest. Some were set aside, as it broke up (1 start). Another learned potential relaxed the lowest again. DFT relaxed 4 of the proposed structures.", "reaction": "BH3(g) → BH3*", "its_energy_eV": {"covered": {"rev-vdW-DF2": -2.68, "r²SCAN+rVV10": -2.93, "optB88-vdW": -2.46, "RPBE": -1.9, "range": "1.03 eV, 41% of their mean size (0.47 eV without RPBE)", "signs": "agree"}, "clean": {"rev-vdW-DF2": -2.91, "r²SCAN+rVV10": -3.2, "optB88-vdW": -2.63, "RPBE": -2.26}}, "rise_from_the_clean_face_eV": {"rev-vdW-DF2": 0.23, "r²SCAN+rVV10": 0.27, "optB88-vdW": 0.18, "RPBE": 0.36, "range": "0.18 eV, 69% of their mean size (0.09 eV without RPBE)", "signs": "agree"}, "in_rev-vdW-DF2": {"bonded": "B to 4 Ru; H to 1 Ru (×2)", "bonded_on_the_clean_face": "B to 4 Ru; H to 2 Ru; H to 1 Ru (×2)", "bonds_to_the_slab_Å": {"B1–Ru(s)": [2.19, 2.23, 2.38, 2.65], "H2–Ru(s)": [1.88], "H4–Ru(s)": [1.75]}, "own_bonds_Å": {"B1–H2": 1.33, "B1–H3": 1.27, "B1–H4": 1.37}, "bader_charge_e": -0.4, "bader_charges_e": {"B1": 0.92, "H2": -0.45, "H3": -0.51, "H4": -0.36}, "work_function_eV": {"the_layer_alone": 2.95, "with_it": 2.94}, "wavenumbers_cm-1": "209 340 442 484 553 690 790 1180 1321 1609 1667 2024", "to_the_nearest_spectators_Å": ["H3–H(l) 2.51", "H3–N(l) 2.82", "H4–H(l) 3.13"], "structure_Å": "B1 0.00 0.00 0.32; H2 -1.03 0.72 0.76; H3 0.90 0.17 1.19; H4 -0.28 -1.29 0.71; Ru(s) 0.67 0.59 -1.68; Ru(s) -0.67 -1.71 -0.94; Ru(s) -1.92 0.71 -0.89; Ru(s) 2.63 0.15 -0.03; H(l) 1.80 -2.01 2.04; N(l) 1.34 2.82 2.06; H(l) -2.93 -2.36 1.98"}, "notes": ["Some of the clean face's values are from a cell of another width."], "run_times": ["a search for a fragment's layers with the learned potential PET-MAD (220 atoms): 7,335 s on 16 vCPUs (AMD EPYC).", "anneals by molecular dynamics, and relaxations with a learned potential, and not DFT (160 atoms): 135 s on one shared H100.", "relaxations with a learned potential, and not DFT, 2 runs (160 to 164 atoms): 2 to 3 s each on one shared H100.", "rev-vdW-DF2 relaxation of a slab in our DFT code, 8 runs (160 to 164 atoms): 702 to 2,005 s each on 16 vCPUs (AMD EPYC, Intel Xeon).", "rev-vdW-DF2 single point on a slab in our DFT code, with a search for lower electronic states, 4 runs (160 to 164 atoms): 194 to 937 s each on 16 vCPUs (AMD EPYC, Intel Xeon).", "a search for a fragment's poses with the learned potential PET-MAD (104 atoms): 174 s on 16 vCPUs (Intel Xeon).", "a search for a fragment's poses among spectators with the learned potential PET-MAD (164 atoms): 1,151 s on 16 vCPUs (Intel Xeon).", "r²SCAN+rVV10 single point on a slab in our DFT code, with a search for lower electronic states, 2 runs (160 to 164 atoms): 316 to 355 s each on 16 vCPUs (AMD EPYC).", "optB88-vdW single point on a slab in our DFT code, with a search for lower electronic states, 2 runs (160 to 164 atoms): 80 to 147 s each on 16 vCPUs (AMD EPYC).", "RPBE single point on a slab in our DFT code, with a search for lower electronic states, 2 runs (160 to 164 atoms): 51 to 140 s each on 16 vCPUs (AMD EPYC, Intel Xeon).", "rev-vdW-DF2 force constants of an adsorbate by finite differences in our DFT code (164 atoms): 1,025 s on 16 vCPUs (AMD EPYC)."]}